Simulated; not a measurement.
{"material": "amorphous SiO₂/largely crystalline HfO₂ with an oxide layer of 75% Ge and 25% Ba", "family": "dipole layers between amorphous silica and largely crystalline hafnia", "design": {"dopant": "Ba", "codopant": "Ge", "share": 75}, "added_cations_1e14_per_cm2": {"Ba": 1.81, "Ge": 5.44}, "method": "Learned potentials made this structure. NEP89 quenched the two films, and PET-MAD relaxed them, and then, with every mass set to 25 u, melted the middle of the stack at 5000 K, held it at 3200 K for 4.5 ps, cooled it to 1400 K in 9 ps and then to 100 K, and relaxed it. r²SCAN at 500 eV (PAW, Γ point, dipole correction) then relaxed it for up to 12 steps, towards 0.12 eV/Å. Atoms tagged 0 stayed where the potentials put them, and those tagged 2 moved as one body. The undoped stacks' and crystalline oxides' values were calculated beforehand in the DFT code, with the same PAW files. A threshold shift is the vacuum step of a blank, which is the same stack with a layer of HfO₂, less this stack's.", "check_against_measurements": "This method missed its check: for six elements, differences between mean shifts were 0.32 V off, where 0.25 was allowed and predicting no change gives 0.44. That supports a large change's direction, and not its size. The other quantities are unchecked. No measured shift was compared for Ba. No measured shift was compared for Ge.", "limits": "There is no silicon channel, gate metal or fixed charge, and the layer was put at the interface by hand. The potentials have no explicit long-range electrostatics. PET-MAD's energies favour large dipoles more than r²SCAN's do, so it probably exaggerates differences between layers. The slab's free faces can set its gap. The melt's height is fixed by an assumed volume for each oxide, which the added thickness mostly repeats.", "note": "This is one small glass. Its step scatters from glass to glass by 0.6 to 1.2 V, depending on the layer, so only the mean of many is a prediction. A state's shares are as the DFT code divides it among the atoms, and another division would give other shares.", "zero_of_the_shifts": "The blank only adds HfO₂ to HfO₂, which should shift nothing, yet its vacuum step lies 0.26 ± 0.05 V from that of the stack with no layer, for an unknown cause. So the zero of these shifts is unsure by about that much, and those from the blank were mostly more negative than the measured ones.", "threshold_shift_of_all_cells_V": {"mean": -0.513, "standard_error": 0.077, "cells": 126, "mean_from_the_stack_with_no_layer": -0.243}, "r2SCAN": {"vacuum_step_hafnia_less_silica_eV": -1.44, "slab_gap_eV": 3.559, "highest_filled_state_shares": {"O": 0.95, "Si": 0.0, "Hf": 0.01, "Ba": 0.02, "Ge": 0.02}, "lowest_empty_state_shares": {"O": 0.59, "Si": 0.04, "Hf": 0.03, "Ba": 0.02, "Ge": 0.31}, "threshold_shift_V": 0.692, "largest_force_left_eV_per_angstrom": 1.244, "dopants": {"Ba": {"effective_coordination_number": 5.57, "oxygen_bond_angstrom": 2.784, "share_of_its_oxygens_on_Si": 0.21, "share_of_its_oxygens_on_Hf": 0.57}, "Ge": {"effective_coordination_number": 4.1, "oxygen_bond_angstrom": 1.785, "share_of_its_oxygens_on_Si": 0.33, "share_of_its_oxygens_on_Hf": 0.28}}, "Si_O_Si_bridges": 45, "oxygens_on_one_Si": 6, "O_O_bonds": 0}, "structure_from_the_learned_potentials": {"cell_angstrom": [10.5, 10.5, 29.0], "elements": "O Si Si O Si Si O O O O O O O O Si Si O Si O O Si O Si O O O O O O O O O Si Si Si Si O Si O O O O O O O O O Si Si Si O O Si O Si Si Si O O Si O Si O O O O O O O O Si O O O O Hf O Hf Hf O O Hf O O Hf O O O O O O O O O Hf O O O O Hf Hf O Hf Hf Hf O O Hf O Hf O O Hf Hf Hf O Hf O Hf Hf O Hf O O O O O O O O O O O O Hf O O Hf O O Hf Hf O O Ba Ge O Ge O O Ge O O Ge O O O Ge O O O O O Ba O Ge", "tags": "0011110101001001111010101000011110000011100111111000010001011110000010012121122121112112222211121212122112222122222112121111111221211112222112121111111111111111111111", "positions_angstrom": [[3.792, 8.636, 7.573], [7.759, 6.128, 5.84], [9.809, 1.153, 9.354], [5.627, 8.507, 12.671], [0.181, 8.649, 8.872], [2.041, 9.575, 10.889], [2.529, 9.743, 5.644], [4.072, 6.618, 11.804], [0.84, 8.974, 7.447], [9.7, 7.368, 8.896], [9.82, 1.981, 7.975], [0.315, 0.647, 5.955], [1.449, 8.453, 9.868], [5.934, 2.507, 5.549], [5.158, 8.145, 8.314], [5.794, 1.619, 11.299], [8.45, 1.401, 10.206], [3.122, 1.337, 8.937], [4.442, 1.594, 12.174], [5.305, 6.587, 7.932], [1.47, 3.032, 10.566], [7.894, 6.068, 7.451], [4.961, 5.384, 11.281], [7.062, 10.428, 5.504], [5.991, 2.711, 10.06], [6.581, 5.103, 5.392], [7.075, 1.338, 7.701], [5.059, 8.904, 5.266], [7.426, 7.683, 5.431], [5.03, 8.287, 9.948], [3.2, 8.996, 11.832], [5.998, 0.367, 10.25], [9.555, 4.645, 11.11], [0.003, 4.905, 5.978], [1.467, 10.311, 6.728], [2.9, 5.617, 5.773], [6.392, 8.9, 7.571], [5.436, 4.038, 5.857], [4.609, 4.142, 12.286], [6.54, 5.906, 11.352], [0.452, 1.801, 10.302], [0.161, 3.307, 5.825], [8.515, 2.015, 5.652], [4.38, 5.068, 9.794], [0.759, 9.949, 11.784], [9.053, 3.297, 11.829], [2.652, 2.83, 9.449], [8.492, 1.804, 11.788], [6.07, 1.447, 8.966], [7.073, 1.446, 6.083], [10.377, 5.223, 7.577], [4.625, 1.343, 8.281], [3.629, 8.592, 5.937], [8.773, 4.996, 9.722], [6.535, 8.962, 5.932], [9.963, 1.967, 6.355], [4.356, 5.309, 8.196], [2.17, 2.939, 12.015], [9.2, 5.596, 5.257], [3.617, 2.91, 12.697], [2.817, 0.301, 10.147], [4.525, 8.147, 11.524], [9.902, 10.042, 9.241], [1.372, 5.433, 5.305], [4.016, 4.548, 5.186], [2.956, 5.472, 7.398], [5.168, 4.098, 7.472], [2.117, 0.875, 7.802], [0.61, 4.415, 10.642], [3.246, 7.139, 5.365], [9.157, 5.873, 8.43], [6.967, 1.825, 12.391], [4.401, 7.535, 23.814], [6.058, 9.106, 18.148], [0.904, 10.349, 23.77], [6.096, 0.024, 19.64], [4.501, 9.249, 20.269], [0.903, 3.729, 22.28], [4.404, 8.981, 22.292], [1.055, 2.578, 16.296], [6.155, 5.144, 21.798], [2.763, 5.42, 19.581], [9.662, 6.929, 18.053], [7.813, 1.19, 19.957], [4.402, 3.728, 22.282], [9.17, 9.476, 18.064], [10.26, 8.864, 14.038], [6.155, 10.394, 21.808], [0.902, 5.094, 23.754], [7.901, 10.348, 23.769], [7.905, 5.096, 23.755], [2.653, 5.143, 21.799], [9.688, 4.22, 18.093], [1.004, 6.53, 19.812], [2.834, 10.327, 19.714], [7.9, 2.291, 23.81], [7.933, 3.989, 20.101], [7.9, 7.535, 23.813], [9.165, 0.661, 12.694], [6.152, 6.391, 23.384], [7.858, 7.987, 18.509], [4.401, 2.289, 23.813], [0.903, 8.982, 22.295], [0.913, 2.956, 18.425], [7.917, 2.658, 18.514], [2.654, 2.614, 21.997], [9.653, 7.868, 22.003], [7.903, 8.982, 22.293], [9.652, 10.394, 21.813], [6.207, 5.364, 19.595], [6.152, 7.868, 22.002], [2.652, 10.395, 21.81], [9.652, 6.389, 23.385], [9.651, 1.147, 23.394], [2.652, 6.39, 23.384], [0.887, 9.363, 19.935], [9.707, 5.494, 19.664], [0.903, 2.291, 23.809], [9.496, 0.019, 19.652], [6.152, 1.143, 23.391], [8.483, 8.432, 11.833], [1.114, 7.958, 18.23], [3.838, 1.789, 16.681], [4.41, 1.223, 19.789], [0.887, 4.005, 20.144], [6.14, 3.921, 18.168], [9.814, 1.684, 18.575], [9.652, 2.616, 21.999], [4.407, 10.347, 23.766], [7.919, 6.524, 19.941], [4.404, 5.094, 23.755], [4.503, 6.516, 19.472], [2.614, 6.651, 17.818], [1.94, 1.395, 18.949], [4.556, 7.699, 17.677], [9.654, 5.143, 21.797], [6.151, 2.615, 21.998], [7.901, 3.73, 22.28], [2.653, 7.869, 22.002], [4.434, 4.019, 20.137], [4.484, 2.699, 18.452], [2.653, 1.145, 23.392], [7.834, 9.182, 20.187], [0.903, 7.535, 23.814], [6.299, 1.204, 15.359], [9.726, 9.505, 12.518], [0.817, 8.734, 16.438], [6.024, 8.146, 14.425], [2.989, 9.1, 18.137], [6.939, 9.45, 14.984], [0.482, 9.915, 15.266], [8.278, 2.656, 16.442], [9.236, 5.845, 12.17], [2.536, 1.856, 15.548], [9.838, 3.643, 14.463], [1.951, 0.357, 14.848], [6.233, 1.446, 18.042], [7.768, 6.836, 12.282], [9.728, 0.626, 15.493], [2.759, 3.933, 18.182], [3.388, 2.788, 14.293], [6.458, 6.606, 17.808], [4.84, 7.668, 15.643], [8.866, 5.547, 15.757], [7.203, 6.795, 13.968], [9.802, 2.371, 15.564]]}, "structure_after_r2SCAN": {"cell_angstrom": [10.5, 10.5, 29.0], "elements": "O Si Si O Si Si O O O O O O O O Si Si O Si O O Si O Si O O O O O O O O O Si Si Si Si O Si O O O O O O O O O Si Si Si O O Si O Si Si Si O O Si O Si O O O O O O O O Si O O O O Hf O Hf Hf O O Hf O O Hf O O O O O O O O O Hf O O O O Hf Hf O Hf Hf Hf O O Hf O Hf O O Hf Hf Hf O Hf O Hf Hf O Hf O O O O O O O O O O O O Hf O O Hf O O Hf Hf O O Ba Ge O Ge O O Ge O O Ge O O O Ge O O O O O Ba O Ge", "tags": "0011110101001001111010101000011110000011100111111000010001011110000010012121122121112112222211121212122112222122222112121111111221211112222112121111111111111111111111", "positions_angstrom": [[3.792, 8.636, 7.573], [7.759, 6.128, 5.84], [9.917, 1.182, 9.376], [5.765, 8.822, 12.569], [0.189, 8.653, 8.892], [2.001, 9.587, 10.948], [2.529, 9.743, 5.644], [4.354, 6.727, 11.861], [0.84, 8.974, 7.447], [9.693, 7.372, 8.89], [9.82, 1.981, 7.975], [0.315, 0.647, 5.955], [1.43, 8.453, 9.914], [5.934, 2.507, 5.549], [5.158, 8.145, 8.314], [5.968, 1.642, 11.245], [8.596, 1.438, 10.275], [3.132, 1.304, 8.945], [4.563, 1.658, 11.997], [5.305, 6.587, 7.932], [1.632, 3.063, 10.574], [7.894, 6.068, 7.451], [5.177, 5.514, 11.204], [7.062, 10.428, 5.504], [6.127, 2.727, 9.996], [6.581, 5.103, 5.392], [7.075, 1.338, 7.701], [5.059, 8.904, 5.266], [7.426, 7.683, 5.431], [5.051, 8.356, 9.931], [3.204, 8.981, 11.853], [6.122, 0.376, 10.207], [9.734, 4.653, 11.057], [0.003, 4.905, 5.978], [1.467, 10.311, 6.728], [2.9, 5.617, 5.773], [6.392, 8.9, 7.571], [5.436, 4.038, 5.857], [4.922, 4.23, 12.155], [6.756, 6.034, 11.122], [0.573, 1.865, 10.297], [0.161, 3.307, 5.825], [8.515, 2.015, 5.652], [4.418, 5.154, 9.802], [0.732, 10.038, 11.812], [9.156, 3.401, 11.894], [2.763, 2.833, 9.421], [8.658, 1.883, 11.825], [6.079, 1.451, 8.936], [7.073, 1.446, 6.083], [10.377, 5.223, 7.577], [4.625, 1.343, 8.281], [3.629, 8.592, 5.937], [8.856, 4.946, 9.708], [6.535, 8.962, 5.932], [9.963, 1.967, 6.355], [4.356, 5.309, 8.196], [2.411, 3.086, 11.996], [9.2, 5.596, 5.257], [3.911, 3.033, 12.574], [2.835, 0.27, 10.149], [4.624, 8.288, 11.534], [9.966, 10.083, 9.218], [1.372, 5.433, 5.305], [4.016, 4.548, 5.186], [2.956, 5.472, 7.398], [5.168, 4.098, 7.472], [2.117, 0.875, 7.802], [0.768, 4.443, 10.58], [3.246, 7.139, 5.365], [9.157, 5.873, 8.43], [7.106, 1.842, 12.37], [5.579, 8.07, 23.375], [7.463, 9.907, 17.629], [2.082, 10.885, 23.33], [7.29, 0.652, 19.214], [5.674, 9.704, 19.617], [2.081, 4.265, 21.84], [5.582, 9.516, 21.853], [2.023, 2.622, 16.099], [7.333, 5.68, 21.358], [3.845, 5.95, 19.163], [10.686, 7.327, 17.571], [8.987, 1.777, 19.517], [5.58, 4.264, 21.842], [10.782, 9.848, 17.778], [10.718, 8.884, 13.996], [7.333, 10.93, 21.368], [2.08, 5.63, 23.315], [9.078, 10.884, 23.329], [9.083, 5.631, 23.315], [3.831, 5.679, 21.359], [10.816, 4.689, 17.62], [2.064, 7.07, 19.327], [3.919, 10.945, 19.308], [9.078, 2.826, 23.371], [9.102, 4.576, 19.658], [9.078, 8.071, 23.374], [9.394, 0.883, 12.827], [7.33, 6.926, 22.945], [9.064, 8.539, 18.119], [5.579, 2.824, 23.373], [2.081, 9.518, 21.855], [1.953, 3.452, 18.052], [9.034, 3.242, 18.048], [3.831, 3.15, 21.558], [10.831, 8.404, 21.563], [9.081, 9.518, 21.854], [10.829, 10.93, 21.373], [7.324, 5.96, 19.208], [7.33, 8.403, 21.562], [3.83, 10.931, 21.371], [10.83, 6.925, 22.945], [10.829, 1.683, 22.954], [3.83, 6.926, 22.945], [2.064, 9.824, 19.67], [10.782, 5.983, 19.21], [2.081, 2.827, 23.37], [10.777, 0.644, 19.278], [7.33, 1.679, 22.952], [8.787, 8.454, 11.63], [2.109, 8.56, 17.881], [4.762, 1.934, 16.54], [5.475, 1.785, 19.327], [2.009, 4.603, 19.717], [7.258, 4.558, 17.732], [10.827, 2.212, 18.048], [10.83, 3.151, 21.56], [5.585, 10.882, 23.327], [9.068, 7.114, 19.571], [5.582, 5.63, 23.315], [5.578, 7.056, 19.319], [3.853, 7.286, 17.578], [2.571, 1.882, 19.098], [5.606, 8.476, 17.714], [10.831, 5.679, 21.358], [7.329, 3.151, 21.559], [9.079, 4.266, 21.841], [3.831, 8.405, 21.563], [5.58, 4.54, 19.693], [5.624, 3.305, 18.02], [3.83, 1.681, 22.953], [9.094, 9.799, 19.726], [2.081, 8.071, 23.374], [7.422, 1.046, 15.345], [9.644, 9.612, 12.748], [1.969, 8.526, 15.799], [6.71, 8.436, 14.07], [3.849, 9.819, 17.656], [8.18, 9.446, 14.013], [1.366, 9.93, 14.903], [9.292, 2.874, 15.997], [9.517, 5.914, 12.068], [3.454, 1.85, 15.392], [11.12, 3.871, 14.177], [2.89, 0.37, 14.627], [7.322, 2.094, 17.685], [8.04, 6.894, 12.032], [10.74, 0.779, 15.205], [3.823, 4.384, 17.764], [3.952, 2.995, 14.177], [7.428, 7.339, 17.64], [5.862, 8.672, 15.585], [10.648, 6.195, 14.994], [7.478, 6.859, 13.707], [10.84, 2.556, 15.216]]}, "run_times": ["melt and quench of 2 cells with the learned potential PET-MAD, 64 runs (166 atoms): 2,185 to 6,612 s each on 4 vCPUs (AMD EPYC, Intel Xeon).", "r²SCAN relaxation, 128 runs (166 atoms): 106 to 1,053 s each on 16 vCPUs (AMD EPYC, Intel Xeon).", "HSE06 single point, 4 runs (166 atoms): 388 to 528 s each on 16 vCPUs (AMD EPYC)."]}